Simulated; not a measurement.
{"formula": "Sr3SbN", "space_group": "P6_3/mmc", "property": "relaxed structure and formation energy", "method": {"name": "r²SCAN+rVV10", "program": "dft"}, "notes": ["A learned potential took the relaxation's first steps, and DFT finished it. No distortion of lower symmetry was looked for, except any that an order of spins or orbitals brings, so the crystal may be unstable against one.", "The values with spin–orbit coupling rest on a further run, with no atom moved. All the others leave it out.", "The hull is built from a list of measured and predicted phases of these elements, in the same method. Most of those were relaxed by a learned potential and then loosely by DFT, which in a few left the potential's cell as it was.", "The formation energy is relative to fcc Sr (ferromagnetic in r²SCAN+rVV10, unlike the real metal; the moments lower that metal by about 8 meV per Sr atom), rhombohedral Sb and N₂ molecules.", "Without spin–orbit coupling, a narrow gap in r²SCAN+rVV10 of a compound of Sb, Te, Hg or Tl can be too wide as well as too narrow."], "structure": {"cell": {"a": 7.191, "c": 6.295}, "sites": [["Sr", "6h", 0.8439, 0.6878, 0.25], ["Sb", "2c", "1/3", "2/3", 0.25], ["N", "2a", 0, 0, 0]], "relaxed_in": "r²SCAN+rVV10", "before_relaxation": {"source": "a calculated one from the Alexandria database", "space_group": "P6_3/mmc", "cell": {"a": 7.281, "c": 6.372}, "sites": [["Sr", "6h", 0.8446, 0.6892, 0.25], ["Sb", "2c", "1/3", "2/3", 0.25], ["N", "2a", 0, 0, 0]]}}, "values": {"formation_energy_eV_per_atom": -1.141, "energy_above_hull_meV_per_atom": 28, "cohesive_energy_eV_per_atom": 3.83, "band_gap_eV": 1.19, "gap_is_direct": false, "least_direct_gap_eV": 1.25, "density_g_per_cm3": 4.7, "volume_Å3_per_atom": 28.19, "magnetic_order": "none", "formation_energy_with_spin_orbit_eV_per_atom": -1.141, "band_gap_with_spin_orbit_eV": 1.16, "least_direct_gap_with_spin_orbit_eV": 1.22, "dimensions_of_bonding": 3, "is_polar": false, "nearest_neighbours_Å": {"Sr–N": 2.5, "Sr–Sb": 3.6}, "neighbours": {"Sr": "2 N at 2.50 Å (78° apart), 8 Sr (2 at 3.37, 4 at 3.70 and 2 at 3.82 Å) and 4 Sb (2 at 3.60 and 2 at 3.84 Å)", "Sb": "12 Sr (6 at 3.60 and 6 at 3.84 Å) [anticuboctahedron]", "N": "6 Sr at 2.50 Å [NSr₆ octahedron, angles 85 to 95°]"}, "lowest_mixture_of_other_formulas": [{"formula": "Sr7Sb3N2", "space_group": "I4/mmm", "share_of_atoms": 0.8, "formation_energy_eV_per_atom": -1.15, "structure_is_from": "Alexandria"}, {"formula": "Sr2N", "space_group": "R-3m", "share_of_atoms": 0.2, "formation_energy_eV_per_atom": -0.724, "structure_is_from": "the Materials Project"}], "energy_above_that_mixture_meV_per_atom": -76}, "measured": ["Measured on Sr3SbN (Pm-3m): band gap 1.15 eV (powder, diffuse reflectance).", "Measured on Sr3SbN (Pm-3m): optical gap 1.15 eV (at an unstated temperature, by diffuse reflectance, on a powder)."], "notes_on_the_results": {"notes": ["The crystal lies 28 meV per atom above another structure of this formula, one from the Materials Project in space group Pm-3m. That structure has a formation energy of −1.170 eV per atom and 27.5 Å³ per atom, and is listed with 5 atoms in its primitive cell. On its own mesh of k-points, that structure's gap is 0.5 eV in r²SCAN+rVV10 (a full calculation, which looks between those k-points, may find it up to 1 eV narrower, or closed). The Materials Project or the COD lists a sample in that space group.", "The relaxed crystal is itself among the listed phases, one built by analogy with a form of Ba₃SbN.", "No moments survive from a start with parallel spins.", "The band gap is indirect, from Γ to M. The least direct gap lies at Γ."], "on_the_method": {"known_error": "On compounds with a large volume per atom in our tests, it missed measured formation enthalpies by 0.06 eV per atom and volumes by 1.7% on average. Its competing phases and elements may have used any of our builds. Put on one zero, their energies agreed within 0.13 meV per atom in nine of ten, but about one magnetic run in fifty ended in another state."}}, "run_times": {"relaxation_and_ground_state": ["The learned potential PET-MAD, first guess at the structure, which DFT may not use (10 atoms): 11 s on 4 vCPUs (AMD EPYC).", "r²SCAN+rVV10 single point, 3 runs (10 atoms): from 7 s (36 k-points) to 15 s (4×4×4 k-mesh, spin-polarised) on 4 vCPUs (AMD EPYC), summing to 30 s.", "r²SCAN+rVV10 relaxation (10 atoms, 4×4×4 k-mesh, 5 steps): 13 s on 4 vCPUs (AMD EPYC).", "r²SCAN+rVV10 single point with band energies, 2 runs (10 atoms, 4×4×4 k-mesh): 11 s (bands at 8 k-points) and 20 s (bands at 40 k-points) on 4 vCPUs (AMD EPYC).", "r²SCAN+rVV10+SOC single point with band energies (10 atoms, 36 k-points, bands at 8 k-points): 8 s on 16 vCPUs (AMD EPYC).", "Together these used 7.8 vCPU-minutes."]}}